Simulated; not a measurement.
{"formula": "Pd14InGa", "space_group": "P4/mmm", "property": "optical response and colour of a metal", "method": {"name": "r²SCAN", "program": "dft", "known_error": "In our tests on 21 metals, its reflectance near 633 nm missed the measured one by 4 percentage points in the median, but by 19 to 28 in copper, TiN and AuAl₂, and in an earlier test by 38 in VN."}, "notes": ["The spectrum is that of independent particles, without local fields or spin–orbit coupling. The free electrons' damping isn't calculated, but taken as 0.1 eV. The transitions between bands are smeared by 0.1 eV, and their lifetimes, which would smooth peaks and dips, are left out.", "A reflectance is a flat surface's at normal incidence, and the colour is that of its mirror reflection in daylight. They and ε are means over polarisations. The film is free-standing and has that mean ε, and the sunlight is AM1.5G. The sphere is far smaller than the wavelength, and a value for a range is a mean over photon energy.", "The lowest plasmon is taken as the first energy at which ε₁ rises through zero with an ε₂ under 2, or under 5 if that zero is sharp."], "values": {"unscreened_plasma_energy_of_free_electrons_eV": 4.72, "least_unscreened_plasma_energy_over_polarisations_eV": 4.38, "polarisation_of_plasmon_and_onset": "across c", "lowest_plasmon_eV": null, "interband_onset_eV": null, "reflectance_percent": {"450 nm": 60, "550 nm": 65, "633 nm": 69, "650 nm": 69}, "permittivity_at_633_nm": {"ε1": -13, "ε2": 19}, "interband_ε2": {"0.5 eV": 88, "0.75 eV": 67, "1 eV": 46, "1.25 eV": 34, "1.5 eV": 28, "2 eV": 18, "3 eV": 10, "5 eV": 5.6}, "plasmonic_quality_−ε1/ε2_at_633_nm": 0.69, "colour_CIELAB": {"L*": 85, "a*": 1, "b*": 5, "C*": 5}, "sunlight_absorbed_by_an_opaque_piece_percent": 30, "daylight_through_a_10_nm_film_percent": 25, "width_of_hyperbolic_range_eV": 0.0, "absorption_of_a_small_sphere_in_water_um2_per_um3": {"400 to 700 nm": 18, "700 to 1350 nm": 3.6}, "mean_interband_ε2_from_800_to_2500_nm": 49}, "structure": {"cell": {"a": 5.592, "c": 7.728}, "sites": [["Pd", "1a", 0, 0, 0], ["Pd", "1c", 0.5, 0.5, 0], ["Pd", "2e", 0, 0.5, 0.5], ["Pd", "2f", 0, 0.5, 0], ["Pd", "8r", 0.2532, 0.2532, 0.2527], ["In", "1b", 0, 0, 0.5], ["Ga", "1d", 0.5, 0.5, 0.5]], "relaxed_in": "r²SCAN", "starting_structure": "a calculated one from the Alexandria database"}, "ground_state": {"method": "r²SCAN", "program": "dft", "energy_above_hull_meV_per_atom": 17, "magnetic_order": "none"}, "notes_on_the_results": {"notes": ["The free electrons' plasma energy is 4.72 eV (4.9 across c and 4.4 along c). The plasmon is given for light polarised across c, where the crystal conducts best. That polarisation's ε₁ first rises through zero at 7.10 eV, but with an ε₂ of 2.6 that is too damped to count as a plasmon. With such a loss a zero counts only if its width is under a fifth of its energy, and this one's width is 4.63 eV. That polarisation has no plasmon up to 24 eV.", "For light polarised across c, the ε₂ of the transitions between bands is already over 1 at 0.3 eV, the lowest energy that is looked at, so no onset is given.", "At 633 nm, depending on the polarisation, it reflects 68% across c and 71% along c, a contrast of 2 points by the unrounded values.", "The absorption of a small sphere of it in water has no strong, clear peak between 0.5 and 5 eV, but rises to 85 μm² per μm³ by 5 eV. The sphere's plasmon needs ε₁ near −3.5 and a small ε₂.", "From 7.11 eV to 7.18 eV, ε₁ is negative for one polarisation and positive for another. But to count as hyperbolic it has to be larger in size than ε₂ in both, and no such range is 0.05 eV wide. Within that stretch it comes nearest at 7.15 eV, where ε is 0.05 + 2.7i across c and −0.05 + 2.5i along c."]}, "run_times": {"this_property": ["r²SCAN single point with independent-particle optics (16 atoms, 256 k-points, 286 bands, k·p interpolation between the k-points): 7.1 min on 4 vCPUs (Intel Xeon)."]}}